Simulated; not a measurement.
{"formula": "C20H11ClN2O2", "space_group": "P-1", "property": "band gap", "method": {"name": "HSE06, without phonons or spin–orbit coupling, but for the values that name the coupling", "program": "dft", "known_error": ""}, "notes": ["Coordinates of k are in the reciprocal axes of the conventional cell."], "values": {"band_gap_eV": 3.51, "gap_type": "direct", "valence_top_at": "zone-boundary point k = (0, 0.5, 0.5)", "conduction_bottom_at": "zone-boundary point k = (0, 0.5, 0.5)", "least_direct_gap_eV": 3.51, "band_gap_with_spin_orbit_eV": 3.51}, "structure": {"cell": {"a": 8.759, "b": 9.143, "c": 10.461, "alpha": 68.07, "beta": 88.58, "gamma": 70.41}, "sites": [["C", "2i", 0.0343, 0.3388, 0.1929], ["C", "2i", 0.0725, 0.28, 0.0868], ["C", "2i", 0.1377, 0.4007, 0.2379], ["C", "2i", 0.145, 0.0361, 0.689], ["C", "2i", 0.1754, 0.0525, 0.8117], ["C", "2i", 0.2174, 0.2784, 0.0293], ["C", "2i", 0.237, 0.8972, 0.6622], ["C", "2i", 0.2819, 0.4018, 0.179], ["C", "2i", 0.306, 0.929, 0.9066], ["C", "2i", 0.3107, 0.6377, 0.2164], ["C", "2i", 0.3213, 0.3376, 0.0765], ["C", "2i", 0.3376, 0.3713, 0.5811], ["C", "2i", 0.3488, 0.849, 0.2931], ["C", "2i", 0.3676, 0.7711, 0.7584], ["C", "2i", 0.402, 0.7911, 0.8794], ["C", "2i", 0.4033, 0.2181, 0.5684], ["C", "2i", 0.4115, 0.6915, 0.2839], ["C", "2i", 0.4293, 0.4186, 0.6564], ["C", "2i", 0.4411, 0.8944, 0.3663], ["C", "2i", 0.4503, 0.6162, 0.7339], ["H", "2i", -0.0107, 0.2369, 0.048], ["H", "2i", 0.0781, 0.6596, 0.7608], ["H", "2i", 0.0974, 0.1603, 0.8311], ["H", "2i", 0.1057, 0.4514, 0.3174], ["H", "2i", 0.2093, 0.8836, 0.568], ["H", "2i", 0.2155, 0.4571, 0.5343], ["H", "2i", 0.227, 0.9322, 0.2439], ["H", "2i", 0.2529, 0.2331, 0.9471], ["H", "2i", 0.3349, 0.9376, 1.003], ["H", "2i", 0.3319, 0.1839, 0.5087], ["H", "2i", 0.3928, 1.0166, 0.3734], ["O", "2i", 0.1715, 0.7227, 0.1608], ["O", "2i", 0.4689, 0.328, 0.0227], ["N", "2i", 0.3605, 0.5681, 0.6729], ["N", "2i", 0.3851, 0.4719, 0.2214], ["Cl", "2i", 0.0078, 0.8029, 0.4374]], "relaxed_in": "r²SCAN+rVV10", "starting_structure": "a measured one from the Crystallography Open Database"}, "ground_state": {"method": "r²SCAN+rVV10", "program": "dft", "energy_above_hull_meV_per_atom": 279, "band_gap_eV": 2.83, "magnetic_order": "none"}, "notes_on_the_results": {"notes": ["Spin–orbit coupling doesn't change the gap in r²SCAN on this structure, and so is taken not to change HSE06's.", "The remaining notes are on the crystal's structure and ground state.", "Its volume ends 6% smaller than in the measured structure from which it began. The calculation leaves out thermal and zero-point expansion."]}, "run_times": {"this_property": ["HSE06 single point with band energies (72 atoms, 12 k-points, bands at 6 k-points): 41 s on 32 vCPUs (Intel Xeon).", "r²SCAN single point, 2 runs (72 atoms): 11 s (18 k-points) and 19 s (60 k-points) on 16 vCPUs.", "r²SCAN single point with band energies, 2 runs (72 atoms, 18 k-points): 23 s (bands at 7 k-points) and 55 s (bands at 68 k-points) on 16 vCPUs (Intel Xeon).", "r²SCAN+SOC single point with band energies (72 atoms, 18 k-points, with a search for the band edges over many further k-points): 65 s on 16 vCPUs (Intel Xeon).", "Together these used 68 vCPU-minutes.", "Of these, the runs added for a study of the band edges with spin–orbit coupling (methods run: r²SCAN, r²SCAN+SOC) used 46 vCPU-minutes.", "A calculation may also rest on runs that weren't added for it."]}}